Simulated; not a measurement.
{"formula": "Ca3Co2O6", "space_group": "C2/c", "property": "lattice thermal conductivity", "of": {"temperature_K": 300}, "method": {"name": "harmonic phonons by finite displacements in r²SCAN+U", "program": "Our DFT code for the forces and phonopy 4.13 for the interpolation, with our own scripts for the force constants and sums", "known_error": "In our tests of r²SCAN, 11 of 136 crystals with a measured structure had an imaginary mode, and in 7 crystals whose lowest mode was at 20i to 73i cm⁻¹, VASP's lay within 9 cm⁻¹ of it."}, "notes": ["Wavevectors q are in the reciprocal axes of the conventional cell.", "The remaining notes are on the crystal's structure and ground state.", "In our tests on oxides, the gap in r²SCAN with a U missed measured ones by 0.5 eV on average, and was about as often too wide as too narrow.", "r²SCAN+U can choose the wrong magnetic order, or give one to a crystal that really has none.", "With a U, an order of the d orbitals can distort a crystal far more than it really does."], "caution": "Some of these results are doubtful; see the notes after them.", "values": {"conductivity_W_per_m_K": null}, "structure": {"cell": {"a": 8.659, "b": 9.025, "c": 6.297, "beta": 93.5}, "sites": [["Ca", "4e", 0, 0.1214, 0.25], ["Ca", "8f", 0.1809, 0.4363, 0.3822], ["Co", "4c", 0.25, 0.25, 0], ["Co", "4e", 0, 0.7567, 0.25], ["O", "8f", 0.0617, 0.3507, 0.0436], ["O", "8f", 0.1235, 0.085, 0.9117], ["O", "8f", 0.219, 0.3132, 0.7107]], "relaxed_in": "r²SCAN+U (U = 2.3 eV on Co)", "starting_structure": "a calculated one from the Materials Project"}, "ground_state": {"method": "r²SCAN+U", "program": "our DFT code", "energy_above_hull_meV_per_atom": 30, "magnetic_order": "antiferromagnetic", "kind_of_order_is_decided_in_this_method": false}, "notes_on_the_results": {"notes": ["No conductivity was calculated, since the Boltzmann equation needs every phonon to be real.", "There are imaginary modes at 1 of the 6 wavevectors that were calculated. The lowest calculated mode is 63i cm⁻¹ at the zone-boundary point q = (1, 0, 0). It has 61% of its kinetic energy on O, 25% on Co and 15% on Ca. O moves furthest. So the crystal would distort at 0 K, unless zero-point motion prevents it. Heat can make such a structure stable, which harmonic phonons can't show.", "Its d or f orbitals are ordered, and how its modes split depends on which of their states the search found.", "The remaining notes are on the crystal's structure and ground state.", "The crystal's relaxation began in space group R-3c with 22 atoms in the primitive cell, and didn't keep that symmetry."]}, "run_times": {"this_property": ["Our DFT code, r²SCAN+U single point, 161 runs (spin-polarised): from 75 s (44 atoms, 64 k-points) to 11 min (88 atoms, 32 k-points) on 16 vCPUs, summing to 16 h.", "Our DFT code, PBEsol+U single point, 4 runs (44 atoms, spin-polarised): from 19 s (24 k-points) to 46 s (96 k-points) on 16 vCPUs, summing to 2.0 min.", "Our DFT code, PBEsol+U search for the lowest filling of the orbitals (44 atoms, 6 k-points, spin-polarised, light settings): 10 min on 4 vCPUs (AMD EPYC).", "Our DFT code, PBEsol+U relaxation, 2 runs (44 atoms, spin-polarised): 30 s (40 k-points, 2 steps) and 58 s (24 k-points, 6 steps) on 16 vCPUs (AMD EPYC).", "Our DFT code, PBEsol+U single point with band energies, 2 runs (44 atoms, 90 k-points, spin-polarised): 45 s (bands at 20 k-points) and 2.9 min (bands at 103 k-points) on 16 vCPUs (AMD EPYC).", "Our DFT code, PBEsol+U DFPT permittivity and Born charges with their ground state (44 atoms, 54 k-points, 96-point k-mesh for the field's response in a reduced basis, spin-polarised): 18 min on 32 vCPUs (AMD EPYC).", "phonopy, phonon spectrum and thermal properties from given force constants (22 atoms): 8 s on 4 vCPUs (AMD EPYC).", "phonopy, phonon density of states from given force constants (22 atoms): 3 s on 4 vCPUs (AMD EPYC).", "Together these used 267 vCPU-hours."]}}